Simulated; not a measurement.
{"formula": "Y8Cu", "space_group": "P-62m", "property": "altermagnetism and spin splitting", "method": {"name": "r²SCAN", "program": "dft", "known_error": "Its classing of a given order agreed with a second analysis for all 137 antiferromagnets in our tests, and r²SCAN overstated the largest splitting by 40% in the one metal that we set against photoemission (Yang et al., arXiv:2405.12575)."}, "notes": ["The remaining notes are on the crystal's structure and ground state.", "r²SCAN can give a metal moments that are too large, or that the real one lacks, and can choose the wrong order."], "structure": {"cell": {"a": 9.318, "c": 3.651}, "sites": [["Y", "2c", "1/3", "2/3", 0], ["Y", "3f", 0.2451, 0, 0], ["Y", "3g", 0.6102, 0, 0.5], ["Cu", "1b", 0, 0, 0.5]], "relaxed_in": "r²SCAN", "starting_structure": "a calculated one from the Open Quantum Materials Database"}, "values": {"is_altermagnet": true, "largest_spin_moment_within_a_sphere_μB": 0.36, "wave_type": "i", "mean_splitting_in_the_top_1_eV_of_filled_states_eV": 0.005, "mean_splitting_in_the_bottom_1_eV_of_empty_states_eV": 0.008, "largest_splitting_in_those_filled_states_eV": 0.066, "largest_spin_polarisation_of_a_current_percent": 0, "is_clearly_below_other_sorts_of_order": null, "best_other_order_less_best_altermagnet_meV_per_magnetic_atom": 46}, "ground_state": {"method": "r²SCAN", "program": "dft", "energy_above_hull_meV_per_atom": 21, "magnetic_order": "antiferromagnetic"}, "notes_on_the_results": {"notes": ["In the calculated order, spins are parallel out to 3.65 Å, and opposed in all of the Y1–Y1 pairs at 5.38 Å and in all at 6.50 Å. An element's sites are numbered as they come in the structure. The real crystal's pattern can be another.", "It is an altermagnet, of i-wave type. No translation or inversion takes one spin's atoms to the other's, but a twofold rotation does. So the two spins' bands are split, with a sign that changes across six surfaces through Γ. Of the orders that were searched, the best that isn't an altermagnet lies 59 meV per magnetic atom higher. An order that alternates from cell to cell is no altermagnet. For each of the 3 distinct ways to double the cell, the one that is most like this order was also run, with no atom moved from this order's own relaxed structure. The lowest of those, which alternates across the (100) planes, lies 46 meV per magnetic atom higher. The energy that is given for the best other order counts the lowest of the doubled cells too.", "The splittings leave out spin–orbit coupling, and are between each band and the same band of the other spin at its k-point. A mean splitting is over a mesh of 251 k-points that is skewed to keep off the planes where symmetry allows no splitting. The largest splitting found in the top 1 eV of the filled states is 0.066 eV, between −0.50 and −0.43 eV from the Fermi level, at a point near k = (0.31, 0.17, 0.25). Bands are paired in order of energy, which understates a splitting where they cross. By its symmetry, a current is unpolarised in every direction. Here k is in the reciprocal axes of the conventional cell."]}, "run_times": {"this_property": ["r²SCAN single point with band energies (9 atoms, 378 k-points, bands at 125 k-points, spin-polarised): 38 s on 16 vCPUs (AMD EPYC).", "r²SCAN single point, 3 runs (spin-polarised): from 49 s (9 atoms, 160 k-points) to 1.7 min (18 atoms, 80 k-points) on 4 vCPUs (AMD EPYC), summing to 3.7 min.", "r²SCAN single point, 4 runs (18 atoms, 80 k-points, spin-polarised): 69 s to 2.2 min each on 16 vCPUs (AMD EPYC), summing to 7.4 min.", "Together these used 2.4 vCPU-hours."]}}